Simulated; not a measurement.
{"formula": "MnGa2Te3S", "space_group": "P1", "property": "dielectric response", "method": {"name": "r²SCAN+rVV10 finite displacements for the vibrations and the Born charges, by forces and Berry phases, and PBEsol+U (U = 3.9 eV on Mn) perturbation theory for the electronic permittivity, at 0 K, in its magnetic order", "program": "dft", "known_error": "In our tests on magnetic insulators, nearly all with a U, PBEsol's electronic permittivity on its own structures was typically 17% above the measured one (17 crystals, whose mean errors ran from 5 to 40%), and in CrN, where it stood in as it does here, both permittivities were about 35% above those of one measured film."}, "notes": ["The indices and the reflectance, at normal incidence, hold well below the gap and above the vibrations, and the polarisability is by Clausius and Mossotti's relation. A single permittivity is a mean over directions, and the single index and the reflectance follow from the mean electronic permittivity. The principal indices are listed lowest first, and the birefringence is their spread.", "Tensors have x along a and y in the plane of a and b, and a Born tensor is that of the atom at its site's listed position, with a row for each direction of the field. An element's sites are numbered in the structure's order.", "The listed frequencies are harmonic, at Γ and transverse, with each degenerate set given once. Stability away from Γ wasn't calculated.", "The static permittivity is for a cell that keeps its shape, so it leaves out any part from a piezoelectric strain.", "The values leave out spin–orbit coupling.", "The remaining notes are on the crystal's structure and ground state.", "Without a U, the gap in r²SCAN+rVV10 of a compound with moments on an open d shell can be several times too narrow.", "With spin–orbit coupling a gap in r²SCAN+rVV10 is usually too narrow, so it needn't be nearer the real one than the gap without.", "r²SCAN+rVV10 can choose the wrong magnetic order, or give one to a crystal that really has none."], "caution": "Some of these results are doubtful; see the notes after them.", "values": {"static_permittivity": 11.6, "electronic_permittivity": 8.89, "ionic_permittivity": 2.75, "refractive_index": 2.98, "principal_refractive_indices": [2.882, 2.998, 3.063], "birefringence": 0.181, "reflectance_below_the_gap": 0.248, "electronic_polarisability_Å3_per_formula_unit": 34.7, "static_permittivity_tensor": [[11.6, -0.1, -0.1], [-0.1, 11.2, 0.3], [-0.1, 0.3, 12.1]], "electronic_permittivity_tensor": [[8.9, 0.18, -0.34], [0.18, 8.71, 0.34], [-0.34, 0.34, 9.06]], "born_charges_e": [{"site": "Mn", "mean": 1.88, "tensor": [[1.91, -0.29, 0.02], [0.39, 2.15, 0.06], [0.01, -0.05, 1.58]]}, {"site": "Ga1", "mean": 2.61, "tensor": [[2.42, -0.28, 0], [0.32, 2.48, -0.01], [0.08, 0.04, 2.93]]}, {"site": "Ga2", "mean": 2.6, "tensor": [[2.68, 0.46, -0.05], [-0.56, 2.59, 0], [0.15, 0.08, 2.54]]}, {"site": "Te1", "mean": -1.58, "tensor": [[-1.4, 0.45, 0.34], [0.42, -1.77, 0.4], [0.1, 0.19, -1.58]]}, {"site": "Te2", "mean": -1.51, "tensor": [[-1.39, 0.44, -0.82], [0.28, -1.72, -0.36], [-0.62, -0.3, -1.42]]}, {"site": "Te3", "mean": -1.59, "tensor": [[-1.77, -0.39, -0.13], [-0.43, -1.46, 0.33], [-0.37, 0.39, -1.55]]}, {"site": "S", "mean": -2.41, "tensor": [[-2.45, -0.39, 0.63], [-0.42, -2.28, -0.43], [0.65, -0.36, -2.51]]}], "infrared_active_frequencies_cm-1": [59, 68, 79, 84, 91, 100, 139, 152, 165, 181, 187, 191, 202, 208, 216, 251, 308, 314], "permittivity_that_each_adds": [0.02, 0.08, 0.06, 0.08, 0.04, 0.13, 0.12, 0.06, 0.02, 0.22, 0.4, 0.18, 0.36, 0.09, 0.17, 0.1, 0.29, 0.35], "other_optical_frequencies_cm-1": [], "highest_polar_longitudinal_frequency_cm-1": 333}, "structure": {"cell": {"a": 5.889, "b": 5.998, "c": 6.994, "alpha": 115.04, "beta": 113.26, "gamma": 91.16}, "sites": [["Mn", "1a", 0, 0, 0], ["Ga", "1a", 0.2291, 0.6946, 0.4673], ["Ga", "1a", 0.4544, 0.4567, 0.9861], ["Te", "1a", 0.0678, 0.5585, 0.7092], ["Te", "1a", 0.5944, 0.1013, 0.7083], ["Te", "1a", 0.8393, 0.8489, 0.2527], ["S", "1a", 0.3506, 0.3619, 0.2344]], "relaxed_in": "r²SCAN+rVV10", "starting_structure": "a calculated one from the Open Quantum Materials Database"}, "ground_state": {"method": "r²SCAN+rVV10", "program": "dft", "energy_above_hull_meV_per_atom": 51, "magnetic_order": "antiferromagnetic"}, "notes_on_the_results": {"notes": ["Those differ slightly, which adds to the error of any difference between the runs, and can by itself fail a check.", "Perturbation theory here doesn't take r²SCAN with spin, so the electronic permittivity is PBEsol+U's, on the same structure. HSE06 gave no electronic permittivity. The response to a field didn't converge with the k-points of our usual mesh, and no finer one was run. So PBEsol stood in for HSE06, with a U of 3.9 eV on Mn. In our tests PBEsol+U's value was 8 to 34% above HSE06's in seven magnets, and 81% in one with a narrow gap, so it doesn't compare well with another crystal's in HSE06.", "Of the 2.75 that the ions add to the mean permittivity, 0.40 comes from the vibration at 187 cm⁻¹ (kinetic energy 40% Mn, 36% Te and 23% Ga), 0.36 from that at 202 cm⁻¹ (65% Ga and 34% Te) and 0.35 from that at 314 cm⁻¹ (81% S and 18% Ga). The lowest vibration that adds 0.1 or more is at 100 cm⁻¹ (77% Te and 18% Ga), and adds 0.13. The polar vibrations' mean frequency, weighted by what each adds and taken over inverse squares, is 157 cm⁻¹. That leaves out those under 68 cm⁻¹, which together add only 0.02.", "The lowest optical vibration's kinetic energy is 70% Te, 16% Mn and 11% Ga, and the highest one's 81% S and 18% Ga.", "With so narrow a gap the electronic permittivity can be far off.", "For comparison, the crystal was relaxed again and calculated wholly in PBEsol, with a U of 3.9 eV on Mn, without dispersion forces. Its volume there is 0.1% smaller. Its gap on the k-mesh is then 1.40 eV. That gives a mean electronic permittivity of 9.05 and a static one of 11.9, with the lowest vibration at 55 cm⁻¹. That relaxation, and any run in PBEsol with phonons or Berry phases, count in this record's times, but not in its values.", "A separate calculation in HSE06, on the structure that is given, and free to go on to a finer k-mesh, gave a mean electronic permittivity of 7.40."]}, "run_times": {"this_property": ["r²SCAN+rVV10 finite-difference Γ-point phonons with their ground state (14 atoms, 48 k-points, spin-polarised): 8.2 min on 16 vCPUs (AMD EPYC).", "r²SCAN+rVV10 single point with Berry-phase polarisation, 43 runs (14 atoms, 75 k-points, spin-polarised): 27 to 60 s each on 16 vCPUs, summing to 32 min.", "HSE06 single point (14 atoms, 12 k-points, spin-polarised): 38 s on 16 vCPUs (Intel Xeon).", "HSE06 DFPT permittivity and Born charges with their ground state (14 atoms, 12 k-points, spin-polarised): 16 min on 32 vCPUs (Intel Xeon).", "PBEsol+U single point (14 atoms, 24 k-points, spin-polarised): 19 s on 4 vCPUs (Intel Xeon).", "PBEsol+U single point, 2 runs (14 atoms, spin-polarised): 14 s (120 k-points) and 24 s (108 k-points) on 16 vCPUs (AMD EPYC).", "PBEsol+U single point with band energies, 7 runs (14 atoms, spin-polarised): from 17 s (108 k-points, bands at 15 k-points) to 62 s (120 k-points, bands at 107 k-points) on 16 vCPUs, summing to 3.8 min.", "PBEsol+U DFPT permittivity and Born charges with their ground state (14 atoms, 12 k-points, spin-polarised): 59 s on 16 vCPUs (AMD EPYC).", "PBEsol+U DFPT permittivity and Born charges with their ground state (14 atoms, 48 k-points, further k-points of its own for the field's response, spin-polarised): 3.6 min on 16 vCPUs (Intel Xeon).", "PBEsol+U relaxation (14 atoms, 24 k-points, spin-polarised, 6 steps): 17 s on 16 vCPUs (AMD EPYC).", "PBEsol+U DFPT Γ-point phonons, permittivity and Born charges with their ground state (14 atoms, 48 k-points, 90-point k-mesh for the density and further k-points of its own for the field's response, spin-polarised): 9.2 min on 16 vCPUs (Intel Xeon).", "Together these used 24 vCPU-hours."]}}